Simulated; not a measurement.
{"formula": "Sr2Co(OH)6", "space_group": "P2_1/c", "property": "magnetic ordering temperature, exchange couplings and magnons", "method": {"name": "r²SCAN+U (U = 2.3 eV on Co) fit to collinear orders' energies, with a classical Monte Carlo", "program": "The DFT code and UppASD 6.0.2", "known_error": "On oxides and fluorides with a U it was mostly too low, and came within a quarter of the measured ordering temperature for 7 of 9 in our first test but only 1 of 11 in a second, where it gave 0.1 to 2 times the measured one, and it was far too high for a ferromagnetic iodide."}, "notes": ["These values belong to the calculated collinear order, which may well not be the real one, and another order would have others.", "The couplings are from the energies of collinear orders, with the relaxed crystal held. 17 runs were made, in cells of up to 60 atoms. The k-meshes have 16 to 36 points.", "The Curie–Weiss temperature is much rougher than an ordering temperature, and can have the wrong sign where couplings compete.", "A coupling's neighbours are the number of such pairs that an atom of its first site has, on average.", "With the same couplings, quantum spins S would have mean-field and Curie–Weiss temperatures (S + 1)/S times as large as these classical ones.", "With a U the couplings and magnons may still be too strong. Classical spins order too low, which can hide that in the temperature.", "The remaining notes are on the crystal's structure and ground state.", "In our tests on oxides, the gap in r²SCAN with a U missed measured ones by 0.5 eV on average, and was about as often too wide as too narrow.", "r²SCAN+U can choose the wrong magnetic order, or give one to a crystal that really has none."], "caution": "Some of these results are doubtful; see the notes after them.", "values": {"neel_temperature_K": 1.4, "mean_field_temperature_K": 2.7, "curie_weiss_temperature_K": -5.3, "model_keeps_the_order": true, "magnon_bandwidth_meV": null, "mean_spins_with_what_they_induce_μB": {"Co": 3.0}, "chief_couplings": [{"pair": "Co–Co", "distance_Å": 5.73, "neighbours": 2, "spins": "parallel", "J_meV": -0.03}, {"pair": "Co–Co", "distance_Å": 5.83, "neighbours": 4, "spins": "opposed", "J_meV": -0.19}, {"pair": "Co–Co", "distance_Å": 5.85, "neighbours": 4, "spins": "opposed", "J_meV": -0.07}, {"pair": "Co–Co", "distance_Å": 6.18, "neighbours": 2, "spins": "parallel", "J_meV": -0.14}, {"pair": "Co–Co", "distance_Å": 8.09, "neighbours": 2, "spins": "parallel", "J_meV": 0.0}]}, "structure": {"cell": {"a": 5.726, "b": 6.175, "c": 9.884, "beta": 125.07}, "sites": [["Sr", "4e", 0.2804, 0.0743, 0.7472], ["Co", "2a", 0, 0, 0], ["O", "4e", 0.1438, 0.0295, 0.2494], ["O", "4e", 0.2209, 0.7158, 0.0489], ["O", "4e", 0.3726, 0.2047, 0.0524], ["H", "4e", 0.2993, 0.5722, 0.8128], ["H", "4e", 0.2768, 0.1854, 0.4672], ["H", "4e", 0.3066, 0.7111, -0.0114]], "relaxed_in": "r²SCAN+U (U = 2.3 eV on Co)", "starting_structure": "a measured one from the Crystallography Open Database"}, "ground_state": {"method": "r²SCAN+U", "program": "dft", "energy_above_hull_meV_per_atom": 0, "magnetic_order": "antiferromagnetic"}, "notes_on_the_results": {"notes": ["They are fitted to E = −Σ J e·e over pairs of unit vectors, so a positive J favours parallel spins. There are 6 couplings, out to 8.4 Å, which take in those of longer bonds. Of the couplings, 1 is too small to tell from none, and taken as none. The fit misses the energies by 0.00 meV per spin, where those energies span 1.0 meV per spin.", "All of one atom's couplings add up to: Co +0.69 meV. In such a sum each counts as positive where it favours this order. In the model, parallel spins lie 1.0 meV per spin above this order, with the structure held.", "Cooled in UppASD, the model ends in a spiral or canted state, under 0.01 meV per spin below this order. That gain is only 0.6% of the cooled state's energy. In that state the Co–Co pairs at 5.83 Å that are opposed in this order have a mean cosine of −0.90, and the Co–Co pairs at 6.18 Å that are parallel in this order have a mean cosine of +0.62. That is so near to this order that it counts as the same.", "Couplings that oppose this order cancel 33% of those that favour it. The Monte Carlo's figure is sensitive to errors in that share.", "Since this order isn't stable in the model, it has no magnons."]}, "run_times": {"this_property": ["r²SCAN+U single point, 17 runs (spin-polarised): from 9 s (30 atoms, 36 k-points) to 32 s (60 atoms, 16 k-points) on 16 vCPUs (AMD EPYC), summing to 5.7 min.", "UppASD, classical Heisenberg Monte Carlo temperature scan with the model's ground state (2 spins and 14 couplings per cell, supercells of some thousands of spins): 24 s on 16 vCPUs (AMD EPYC).", "Together these used 97 vCPU-minutes."]}}